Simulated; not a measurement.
{"formula": "C13H19NO2", "space_group": "P-1", "property": "refractive index and optical absorption", "method": {"name": "r²SCAN+rVV10 by independent particles, moved to HSE06's gap, without excitons, local fields, phonons or spin–orbit coupling", "program": "dft", "known_error": "In our tests on three crystals of molecules or rare-gas atoms the refractive index was 6 to 9% too high, partly because their relaxed cells are denser than the measured ones."}, "notes": ["Local fields, which are strong in a molecule or a molecular ion, would lower the index most along its bonds, and can halve the birefringence, though they hardly changed a carbonate's.", "The onsets rest on HSE06's gap, which is too narrow in such crystals, and leave out excitons, which lower a real edge and so take back much of that error, or reverse it. In our two tests, that gap lay 0.3 and 0.4 eV above the measured edge of absorption.", "Coordinates of k are in the reciprocal axes of the conventional cell.", "The remaining notes are on the crystal's structure and ground state.", "In a crystal of molecules, the gap in r²SCAN+rVV10 was typically 35 to 45% narrower than by G₀W₀ in our tests."], "values": {"refractive_index_at_long_wavelengths": 1.68, "electronic_permittivity": 2.81, "refractive_index_at_589_nm": 1.7, "refractive_index_at_589_nm_by_polarisation": {"at 45° from a": 1.62, "at 31° from b": 1.66, "at 38° from c": 1.83}, "birefringence_at_long_wavelengths": 0.183, "birefringence_at_589_nm": 0.216, "abbe_number": 33, "onset_of_direct_absorption_at_1_per_μm_eV": 4.43, "onset_above_band_gap_eV": 0.07, "onset_of_direct_absorption_at_10_per_μm_eV": 5.06, "direct_absorption_at_589_nm_per_μm": 0, "efficiency_of_an_ideal_solar_cell_0.5_μm_thick_by_direct_absorption_percent": 0.0}, "structure": {"cell": {"a": 5.38, "b": 10.307, "c": 10.539, "alpha": 105.39, "beta": 98.37, "gamma": 91.24}, "sites": [["C", "2i", 0.0268, 0.2318, 0.3704], ["C", "2i", 0.1141, 0.3064, 0.9888], ["C", "2i", 0.1905, 0.1669, 0.9888], ["C", "2i", 0.2144, 0.7188, 0.6851], ["C", "2i", 0.2189, 0.5691, 0.67], ["C", "2i", 0.3489, 0.3078, 0.8047], ["C", "2i", 0.3818, 0.1595, 0.7852], ["C", "2i", 0.3959, 0.682, 0.3716], ["C", "2i", 0.4165, 0.1272, 0.9194], ["C", "2i", 0.4003, 0.8859, 0.2895], ["C", "2i", 0.4191, 0.8354, 0.4131], ["C", "2i", 0.4367, 0.5312, 0.7607], ["C", "2i", 0.4545, 0.3818, 0.7363], ["H", "2i", -0.0076, 0.8769, 0.6442], ["H", "2i", 0.0262, 0.0973, 0.9399], ["H", "2i", 0.0756, 0.2825, 0.477], ["H", "2i", 0.038, 0.5334, 0.6881], ["H", "2i", 0.1455, 0.4624, 0.9111], ["H", "2i", 0.1823, 0.2562, 0.3226], ["H", "2i", 0.2076, 0.1035, 0.7257], ["H", "2i", 0.1968, 0.647, 0.3364], ["H", "2i", 0.225, 0.1641, 0.0927], ["H", "2i", 0.2285, 0.5209, 0.5645], ["H", "2i", 0.2239, 0.8439, 0.2236], ["H", "2i", 0.2748, 0.8753, 0.4735], ["H", "2i", 0.3869, 0.4256, 0.2556], ["H", "2i", 0.4169, 0.5802, 0.8638], ["H", "2i", 0.3988, 0.129, 0.5243], ["H", "2i", 0.3999, 0.9956, 0.3128], ["H", "2i", 0.4414, 0.0196, 0.9028], ["H", "2i", 0.4127, 0.8175, 0.0183], ["H", "2i", 0.4533, 0.6431, 0.4582], ["O", "2i", 0.0243, 0.6342, 0.933], ["O", "2i", 0.3988, 0.7951, 0.7369], ["N", "2i", 0.2004, 0.3659, 0.9021]], "relaxed_in": "r²SCAN+rVV10", "starting_structure": "a measured one from the Crystallography Open Database"}, "ground_state": {"method": "r²SCAN+rVV10", "program": "dft", "energy_above_hull_meV_per_atom": 109, "magnetic_order": "none"}, "notes_on_the_results": {"notes": ["Every transition is moved up by 1.01 eV, which makes the least direct gap 4.37 eV, as in HSE06. That is also its band gap.", "The transition across r²SCAN+rVV10's least direct gap, at the zone-boundary point k = (0.5, 0, −0.5), is weak: its Kane energy 2|p|²/m is 0.05 eV, as a mean over polarisations. That is summed over the 2 transitions within about 0.03 eV of the lowest. The first transition at that point whose mean Kane energy is 1 eV or more lies 0.75 eV higher.", "Some polarisation reaches 1 per μm at 4.37 eV, and at 4.54 eV all of them do, a spread of 0.17 eV. The first polarisation lies at 43° from c and the last at 36° from b, 89° apart.", "Up to 11 eV, the mean ε₂, smoothed by 0.1 eV, has peaks of 4.9 at 5.2 eV, 0.61 at 6.3 eV, 1.0 at 7.8 eV and 1.5 at 8.3 eV.", "The remaining notes are on the crystal's structure and ground state.", "Its volume ends 5% smaller than in the measured structure from which it began. The calculation leaves out thermal and zero-point expansion."]}, "run_times": {"this_property": ["HSE06 single point with band energies (70 atoms, 12 k-points, bands at 4 k-points): 43 s on 16 vCPUs (Intel Xeon).", "r²SCAN+rVV10 single point with independent-particle optics (70 atoms, 36 k-points, 18-point k-mesh for the optics, 237 bands, k·p interpolation between the k-points): 68 s on 16 vCPUs (Intel Xeon).", "r²SCAN+rVV10 single point with independent-particle optics (70 atoms, 36 k-points, 1 k-point for the optics, 93 empty bands): 55 s on 16 vCPUs (Intel Xeon).", "Together these used 44 vCPU-minutes."]}}